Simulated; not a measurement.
{"material": "amorphous In₆₆Al₂₀Zn₁₄ oxide", "family": "amorphous oxide semiconductors", "design": {"base": "In", "second": "Zn", "second_percent": 14, "third": "Al", "third_percent": 20, "fourth": null, "fourth_percent": 0}, "nominal_atomic_percent": {"Al": 8.23, "In": 27.16, "O": 58.85, "Zn": 5.76}, "method": "The learned potential PET-MAD-S 1.6 cooled 6 melts of about 102 atoms (starting temperature 3200 to 3600 K) at 70 to 78 K/ps, with its pressure corrected to DFT's, to 45% of their starting temperature, and then to 300 K in a few ps. r²SCAN+rVV10 then relaxed each glass's atoms and volume at 0 K. Springs kept the hot anions from pairing. So fast a quench leaves more disorder than a real glass has, and the composition may really crystallise or unmix. VASP then calculated the cells in r²SCAN+rVV10 at one k-point, without spin. A cell counts as relaxed if no force is over 0.15 eV/Å. A learned potential proposes how the ions follow a strain or a field, and directions in which it slides are pinned. That can leave one cell's modulus a fifth too high. The moduli are Voigt's averages, an upper bound. Neighbours are counted within 1.32 times the cation's usual distance to its three nearest anions, and their means are over the cations. The mean bond length averages each kind of bond's median. The formation energy is from the elements' crystals and molecules, whose runs had their own cutoff and k-meshes, with no correction. The electrons' responses are plain r²SCAN's. ε∞ is from our DFT code, by perturbation theory on a 3×3×3 mesh, with the cells as VASP had relaxed them. The ions' part of κ is VASP's, with Born charges from a finite field at one k-point. The spectrum is VASP's, of independent electrons on a 3×3×3 mesh, with the empty bands raised by HSE06's shift. Tauc's line is fitted where α is 30,000 to 200,000 per cm, and no gap is given where it ends well below the cells' lowest transitions. The index is at 633 nm, from our DFT code's ε∞, with that spectrum's dispersion.", "check_against_measurements": {"summary": "Against measurements on dense films and bulk glasses of oxides and oxynitrides, this method's mean error, and its root-mean-square error in a change, were: density 1% low and 5% (45 cases); Young's modulus 18% low and 21% (29 cases); index 1% high and 3% (34 cases); dielectric constant κ 3% low and 37% (76 cases); Tauc gap 13% low and 23% (31 cases, and 1 with no value). Over amorphous materials of all sorts, they were 1% high and 2% for 50 bond lengths, and 1% high and 13% for 53 coordination numbers. No formation energy or thermal conductivity was compared. Those cases had ε∞ from VASP's finite field at one k-point, so the index and κ with our DFT code's ε∞ haven't been compared with measurements.", "properties": {"density": {"bar": "met", "least_change_taken_as_resolved": "12%"}, "Young's modulus": {"bar": "missed, with an error in a change of 21% (23% among films), against a bar of 11% and 64% for predicting no change", "least_change_taken_as_resolved": "26%"}, "refractive index": {"bar": "missed, with an error in a change of 4.1% among films, against a bar of 3.5% and 19% for predicting no change", "least_change_taken_as_resolved": "7%"}, "dielectric constant κ": {"bar": "missed, with an error in a change of 37% (45% among films), against a bar of 15% and 90% for predicting no change", "least_change_taken_as_resolved": "57%"}, "mean bond length": {"bar": "missed, with an error in a change of 2.7% among films, against a bar of 2% and 22% for predicting no change", "least_change_taken_as_resolved": "4%"}, "mean coordination number": {"bar": "missed, with an error in a change of 13% (15% among films), against a bar of 10% and 69% for predicting no change", "least_change_taken_as_resolved": "17%"}}}, "density_g_per_cm3": {"mean": 6.145, "standard_error": 0.063, "cells": 6}, "youngs_modulus_gpa": {"mean": 111.219, "standard_error": 5.066, "cells": 6}, "refractive_index": {"mean": 2.091, "standard_error": 0.016, "cells": 4}, "static_dielectric_constant": {"mean": 14.928, "standard_error": 0.691, "cells": 4}, "mean_coordination": {"mean": 5.291, "standard_error": 0.062, "cells": 6}, "mean_bond_length_angstrom": {"mean": 2.083, "standard_error": 0.006, "cells": 6}, "formation_energy_ev_per_atom": {"mean": -2.04, "standard_error": 0.01, "cells": 6}, "reuss_lower_bound_on_youngs_modulus_gpa": 103.348, "neighbours": {"Al": {"O": {"number": 4.56, "median_distance_angstrom": 1.803}}, "In": {"O": {"number": 5.645, "median_distance_angstrom": 2.16}}, "O": {"Al": {"number": 0.635, "median_distance_angstrom": 1.803}, "In": {"number": 2.61, "median_distance_angstrom": 2.16}, "Zn": {"number": 0.454, "median_distance_angstrom": 2.03}}, "Zn": {"O": {"number": 4.657, "median_distance_angstrom": 2.03}}}, "notes_on_the_results": {"remarks": ["HSE06's highest filled and lowest empty levels at Γ, which may be a defect's, lie 2.32, 2.47, 2.32, 2.32 eV apart in the cells. It puts the six levels on each side of the gap 1.11 eV further apart, on average, than r²SCAN does.", "No Tauc gap is given, since the fitted line ends below the cells' lowest transitions.", "The cells' own indices are 2.091, 2.044, 2.114, 2.115, and those cells' mean density is 6.188 g/cm³."]}, "run_times": ["r²SCAN response to a field in our DFT code, 4 runs (102 atoms): 26 to 33 s each on one H100."]}